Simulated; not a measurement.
{"formula": "Ti4Rh3Pt2", "space_group": "C2/m", "property": "Bader charges", "method": {"name": "r²SCAN, with Bader's analysis of the density", "program": "our DFT code", "known_error": "In our tests on over 100 crystals, our DFT code's and VASP's mean charges of an element differed by 0.01 e in the median, and by about 0.3 e at most, in perchlorates, where our DFT code's match a calculation with all the electrons."}, "notes": ["Sites are numbered by element in the order of the structure's list, and are given only where an element's atoms differ by 0.05 e or more.", "A Bader charge is not an oxidation state: in a salt it's usually smaller, and in an alloy it also counts how the atoms share the space.", "Our own script averages the atoms' charges, and gives any maximum of the density on a bond between two like atoms of a non-metal or metalloid to those atoms.", "Electrons between the atoms, as in an electride, count as an atom's unless the density has a maximum there.", "The values leave out spin–orbit coupling."], "structure": {"cell": {"a": 8.345, "b": 4.033, "c": 8.207, "beta": 100.9}, "sites": [["Ti", "4i", 0.0293, 0, 0.3458], ["Ti", "4i", 0.3448, 0, 0.1207], ["Rh", "2a", 0, 0, 0], ["Rh", "4i", 0.3406, 0, 0.4221], ["Pt", "4i", 0.3253, 0, 0.791]], "relaxed_in": "r²SCAN", "starting_structure": "a calculated one from the Alexandria database"}, "values": {"mean_charges_e": {"Ti": 1.48, "Rh": -1.02, "Pt": -1.44}, "charges_of_unlike_sites_e": {"Ti1": 1.43, "Ti2": 1.53, "Rh1": -1.1, "Rh2": -0.99}, "mean_basin_volumes_Å3": {"Ti": 9.4, "Rh": 18.6, "Pt": 21.1}}, "ground_state": {"method": "r²SCAN", "program": "our DFT code", "energy_above_hull_meV_per_atom": 85, "magnetic_order": "none"}, "run_times": {"this_property": ["Our DFT code, r²SCAN single point with Bader charges (9 atoms, 648 k-points): 15 s on 16 vCPUs (AMD EPYC)."]}}